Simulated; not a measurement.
{"formula": "NaLi2Cl3", "space_group": "I4/mmm", "property": "refractive index and optical absorption", "method": {"name": "r²SCAN by independent particles, moved to HSE06's gap, without excitons, local fields, phonons or spin–orbit coupling", "program": "dft", "known_error": "In our tests on 54 crystals with direct gaps over 1.2 eV, it missed the refractive index measured below the gap by 3% on average, while Abbe numbers were about a quarter too high, and absorption near the edge was often only half the measured."}, "notes": ["The onsets rest on HSE06's gap, which is too narrow in such halides, and leave out excitons, which lower a real edge and so take back part of that error. In our tests on five, that gap lay from 1.5 eV under the measured edge of absorption to 0.3 above it.", "The remaining notes are on the crystal's structure and ground state.", "The gap of a halide in r²SCAN is typically 25 to 35% too narrow, by our tests."], "structure": {"cell": {"a": 3.774, "c": 15.794}, "sites": [["Na", "2a", 0, 0, 0], ["Li", "4e", 0, 0, 0.3293], ["Cl", "2b", 0, 0, 0.5], ["Cl", "4e", 0, 0, 0.1725]], "relaxed_in": "r²SCAN", "starting_structure": "a calculated one from the Alexandria database"}, "values": {"refractive_index_at_long_wavelengths": 1.66, "electronic_permittivity": 2.74, "refractive_index_at_589_nm": 1.68, "birefringence_at_long_wavelengths": 0.001, "birefringence_at_589_nm": 0.001, "abbe_number": 50, "onset_of_direct_absorption_at_1_per_μm_eV": 7.17, "onset_above_band_gap_eV": 0.02, "onset_of_direct_absorption_at_10_per_μm_eV": 7.74, "direct_absorption_at_589_nm_per_μm": 0, "efficiency_of_an_ideal_solar_cell_0.5_μm_thick_by_direct_absorption_percent": 0.0}, "ground_state": {"method": "r²SCAN", "program": "dft", "energy_above_hull_meV_per_atom": 26, "magnetic_order": "none"}, "notes_on_the_results": {"notes": ["Every transition is moved up by 0.53 eV, which makes the least direct gap 7.15 eV, as in HSE06. That is also its band gap.", "The transition across r²SCAN's least direct gap, at Γ, is allowed: its Kane energy 2|p|²/m is 7.08 eV, as a mean over polarisations (11 across c and 0.00 along c). That is summed over the 2 transitions within about 0.03 eV of the lowest. Another strong transition lies only 0.07 eV higher, and isn't counted.", "The polarisations' onsets lie close together: their spread, from where one reaches 1 per μm to where all do, is 0.07 eV.", "Up to 14 eV, the mean ε₂, smoothed by 0.1 eV, has peaks of 3.5 at 8.9 eV, 6.0 at 10.2 eV and 6.3 at 11.8 eV."]}, "run_times": {"this_property": ["HSE06 single point with band energies (6 atoms, 75 k-points, bands at 2 k-points): 7 s on 16 vCPUs (Intel Xeon).", "r²SCAN single point with independent-particle optics (6 atoms, 144 k-points, 45 bands, k·p interpolation between the k-points): 28 s on 4 vCPUs (Intel Xeon).", "r²SCAN single point with independent-particle optics (6 atoms, 144 k-points, 1 k-point for the optics, 17 empty bands): 11 s on 4 vCPUs (Intel Xeon).", "Together these used 4.5 vCPU-minutes."]}}